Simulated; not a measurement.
{"material": "amorphous Zr₀.₇La₀.₃O₁.₈₅ on In₂AsP", "family": "amorphous insulators on silicon, germanium and other cubic channels", "design": {"channel": "In2AsP", "host": "Zr", "guest": "La", "share": 0.3, "nitrogen": 0}, "what": "one cell of amorphous Zr₀.₇La₀.₃O₁.₈₅", "formula": "La10Zr24O63", "method": "Quenched from the melt with the learned potential PET-MAD, which also gave the vibrations, and relaxed with its cell in r²SCAN (our DFT code). The gap with vibrations is from one snapshot, so its difference from the gap at rest is noisy. A gap is at Γ. It passes over one filled level for every 20 anions, and up to as many empty ones that are spread over fewer than ten atoms. The optical permittivity is from r²SCAN in VASP.", "check_against_measurements": {"summary": "This method failed its check, against internal photoemission from one group on 12 channels and photoemission from seven groups on silicon. Between channels, a change in the insulator's conduction edge over the channel's valence edge was 0.68 eV off (root mean square), where 0.5 was allowed and predicting no change gives 0.70. A change of insulator was 0.69 eV off for electrons, against 0.64, and 0.87 for holes, against 0.92. Without silica, both were about twice as far off as predicting no change. Against internal photoemission, the conduction edges of insulators other than silica lay 0.5 eV too low on silicon, on average, and 0.5 eV too high on germanium. Barriers for holes were 0.7 eV too high on average, and Al₂O₃'s and HfO₂'s on silicon 0.9 to 2.3 eV too high. Nine of the alloy channels weren't compared, SiGe among them. The channel's gap, which the barrier for electrons subtracts, is unchecked, as are the density, the permittivity and the bonds.", "properties": {}}, "caveats": ["By our own rule, a cell is partly crystallised if its cations' strongest Bragg peak is over half a perfect crystal's. Glassy ones have 0.15 to 0.4 of it, and some lie between.", "The hybrid's gaps of these glasses can miss those of real films by about 2 eV either way. Silica's is 9.9 eV against a measured 8.9 (Afanas'ev and Stesmans, 2000)."], "quench_ps": 13.8, "partly_crystallised": false, "density_g_cm3": 5.249, "optical_permittivity_zz": 4.107, "gap_ev": {"r2scan": 4.378, "hse06": 5.45, "dielectric_dependent_pbe0": 6.151, "dielectric_dependent_pbe0_with_vibrations": 5.865}, "cations": {"La": {"anions_around": 7.0, "median_bond_angstrom": 2.482}, "Zr": {"anions_around": 5.875, "median_bond_angstrom": 2.088}}, "largest_force_left_ev_angstrom": 0.051, "structure_from_learned_potential": {"lattice_angstrom": [[11.317, 0.0, 0.0], [0.0, 11.317, 0.0], [0.0, 0.0, 11.317]], "sites_fractional": [["O", 0.0979, 0.7384, 0.3366], ["Zr", 0.353, 0.5039, 0.1672], ["O", 0.595, 0.3119, 0.002], ["O", 0.2393, 0.2877, 0.723], ["Zr", 0.3573, 0.9021, 0.2596], ["Zr", 0.2931, 0.993, 0.9955], ["O", 0.7864, 0.3818, 0.1302], ["Zr", 0.265, 0.9403, 0.5059], ["O", 0.5939, 0.195, 0.4506], ["O", 0.3601, 0.3902, 0.0016], ["La", 0.9981, 0.7729, 0.6664], ["O", 0.678, 0.688, 0.3189], ["O", 0.5512, 0.5569, 0.9058], ["O", 0.986, 0.7796, 0.0929], ["O", 0.0914, 0.3054, 0.2352], ["La", 0.511, 0.7426, 0.0345], ["Zr", 0.2953, 0.8243, 0.7587], ["Zr", 0.456, 0.22, 0.3567], ["O", 0.4151, 0.1206, 0.9102], ["Zr", 0.6276, 0.0139, 0.1586], ["O", 0.9588, 0.5046, 0.2995], ["O", 0.4424, 0.4271, 0.7228], ["O", 0.53, 0.165, 0.196], ["La", 0.8695, 0.1506, 0.629], ["O", 0.3227, 0.5628, 0.339], ["O", 0.1105, 0.0195, 0.0155], ["O", 0.1923, 0.8122, 0.6002], ["O", 0.5051, 0.1519, 0.6954], ["O", 0.224, 0.0199, 0.8188], ["Zr", 0.8512, 0.5484, 0.8537], ["O", 0.9812, 0.5003, 0.9885], ["O", 0.1304, 0.48, 0.4834], ["La", 0.1296, 0.2555, 0.4465], ["O", 0.1389, 0.7962, 0.8359], ["O", 0.0095, 0.2004, 0.8184], ["O", 0.8668, 0.6997, 0.5228], ["O", 0.4404, 0.7483, 0.2241], ["O", 0.4505, 0.9605, 0.1161], ["O", 0.2327, 0.8649, 0.1294], ["Zr", 0.7688, 0.2286, 0.008], ["Zr", 0.3739, 0.5083, 0.8637], ["La", 0.8838, 0.4771, 0.538], ["La", 0.3334, 0.4847, 0.5557], ["O", 0.5103, 0.5815, 0.5214], ["O", 0.7557, 0.628, 0.0017], ["O", 0.7283, 0.1703, 0.8064], ["Zr", 0.8473, 0.0587, 0.3334], ["O", 0.9561, 0.2457, 0.0488], ["Zr", 0.1273, 0.5702, 0.331], ["Zr", 0.0315, 0.0282, 0.8512], ["O", 0.8853, 0.968, 0.9335], ["O", 0.9841, 0.9716, 0.6923], ["O", 0.2183, 0.1004, 0.569], ["O", 0.6153, 0.7947, 0.5113], ["O", 0.7357, 0.5514, 0.713], ["O", 0.7711, 0.3299, 0.5978], ["O", 0.3353, 0.6212, 0.0152], ["Zr", 0.654, 0.4824, 0.045], ["La", 0.5728, 0.0028, 0.5248], ["O", 0.9284, 0.1786, 0.4299], ["O", 0.2765, 0.1444, 0.1062], ["O", 0.3896, 0.8658, 0.9078], ["La", 0.1292, 0.6501, 0.9844], ["O", 0.6671, 0.9557, 0.3203], ["O", 0.7911, 0.9881, 0.5013], ["O", 0.3365, 0.3052, 0.4614], ["O", 0.894, 0.728, 0.8454], ["La", 0.6329, 0.3534, 0.7369], ["Zr", 0.9648, 0.4147, 0.1463], ["O", 0.1626, 0.5249, 0.1595], ["O", 0.3819, 0.6702, 0.7456], ["O", 0.0168, 0.0555, 0.241], ["O", 0.0173, 0.3136, 0.6095], ["O", 0.3953, 0.8292, 0.4288], ["Zr", 0.5142, 0.691, 0.3845], ["O", 0.7755, 0.3903, 0.8988], ["Zr", 0.0654, 0.873, 0.2296], ["O", 0.1966, 0.9503, 0.341], ["Zr", 0.5877, 0.0584, 0.8302], ["O", 0.1956, 0.5007, 0.83], ["O", 0.9772, 0.5129, 0.7286], ["O", 0.403, 0.0497, 0.3821], ["O", 0.7772, 0.1237, 0.177], ["Zr", 0.8411, 0.8107, 0.997], ["Zr", 0.3239, 0.1337, 0.7166], ["Zr", 0.7727, 0.8007, 0.4133], ["Zr", 0.092, 0.1627, 0.129], ["O", 0.5315, 0.5432, 0.154], ["La", 0.5913, 0.6929, 0.6905], ["O", 0.3937, 0.339, 0.2192], ["O", 0.8985, 0.8826, 0.3095], ["O", 0.62, 0.9107, 0.749], ["O", 0.3813, 0.9523, 0.6511], ["Zr", 0.4348, 0.2396, 0.0623], ["O", 0.6848, 0.8606, 0.0701], ["Zr", 0.084, 0.3608, 0.7658], ["O", 0.6489, 0.0886, 0.995]]}, "structure_after_r2scan": {"lattice_angstrom": [[11.346, 0.019, -0.094], [0.019, 11.135, -0.131], [-0.094, -0.131, 11.487]], "sites_fractional": [["O", 0.1102, 0.7412, 0.3457], ["Zr", 0.3523, 0.5151, 0.164], ["O", 0.5941, 0.3137, 0.9979], ["O", 0.244, 0.287, 0.7272], ["Zr", 0.3552, 0.9075, 0.2587], ["Zr", 0.2945, 0.9948, 0.9967], ["O", 0.7881, 0.3866, 0.1242], ["Zr", 0.2576, 0.9244, 0.5082], ["O", 0.5878, 0.2094, 0.4523], ["O", 0.3567, 0.3936, 0.9989], ["La", 0.9971, 0.7564, 0.6724], ["O", 0.6754, 0.6881, 0.3248], ["O", 0.546, 0.5637, 0.9066], ["O", 0.9834, 0.7823, 0.1003], ["O", 0.091, 0.307, 0.2351], ["La", 0.5125, 0.7472, 0.0352], ["Zr", 0.2922, 0.8247, 0.7613], ["Zr", 0.4558, 0.2317, 0.3495], ["O", 0.419, 0.1188, 0.9128], ["Zr", 0.6287, 0.0202, 0.1596], ["O", 0.9588, 0.5089, 0.2972], ["O", 0.4437, 0.4278, 0.7219], ["O", 0.5342, 0.1764, 0.1922], ["La", 0.8768, 0.1451, 0.6303], ["O", 0.3213, 0.5658, 0.3374], ["O", 0.1141, 0.022, 0.01], ["O", 0.188, 0.7987, 0.6036], ["O", 0.506, 0.1425, 0.6964], ["O", 0.2281, 0.0202, 0.8182], ["Zr", 0.8506, 0.5445, 0.8526], ["O", 0.9829, 0.4974, 0.9847], ["O", 0.127, 0.4793, 0.4812], ["La", 0.133, 0.2445, 0.4425], ["O", 0.135, 0.8086, 0.8391], ["O", 0.0153, 0.1936, 0.8153], ["O", 0.864, 0.6927, 0.5242], ["O", 0.4363, 0.7477, 0.2249], ["O", 0.45, 0.9621, 0.1177], ["O", 0.2276, 0.8711, 0.1336], ["Zr", 0.7712, 0.2303, 0.0061], ["Zr", 0.3716, 0.5084, 0.8628], ["La", 0.893, 0.4669, 0.5284], ["La", 0.3305, 0.4875, 0.5584], ["O", 0.5048, 0.5822, 0.5181], ["O", 0.7556, 0.6306, 0.9964], ["O", 0.7289, 0.1616, 0.8005], ["Zr", 0.8466, 0.0585, 0.3332], ["O", 0.9565, 0.2459, 0.0475], ["Zr", 0.13, 0.5683, 0.3309], ["Zr", 0.0345, 0.0163, 0.8487], ["O", 0.8886, 0.9665, 0.9326], ["O", 0.9812, 0.9601, 0.6903], ["O", 0.2223, 0.0934, 0.5689], ["O", 0.6123, 0.8002, 0.5128], ["O", 0.7298, 0.5528, 0.7194], ["O", 0.7779, 0.327, 0.5975], ["O", 0.331, 0.6259, 0.0131], ["Zr", 0.653, 0.485, 0.0403], ["La", 0.567, 0.0128, 0.5143], ["O", 0.9297, 0.1787, 0.4307], ["O", 0.277, 0.1502, 0.1046], ["O", 0.3853, 0.8611, 0.9109], ["La", 0.1254, 0.655, 0.9839], ["O", 0.6703, 0.9589, 0.3173], ["O", 0.7845, 0.9921, 0.5025], ["O", 0.3327, 0.3073, 0.4566], ["O", 0.9093, 0.721, 0.8557], ["La", 0.6345, 0.3479, 0.7283], ["Zr", 0.9677, 0.4189, 0.1434], ["O", 0.1596, 0.5293, 0.1578], ["O", 0.3747, 0.6659, 0.7435], ["O", 0.0123, 0.0539, 0.2354], ["O", 0.0272, 0.3072, 0.6081], ["O", 0.3933, 0.8352, 0.4269], ["Zr", 0.512, 0.6923, 0.3848], ["O", 0.7733, 0.3863, 0.8961], ["Zr", 0.0648, 0.8722, 0.239], ["O", 0.1969, 0.9624, 0.3457], ["Zr", 0.5906, 0.0526, 0.8344], ["O", 0.1931, 0.5051, 0.8277], ["O", 0.974, 0.5084, 0.7258], ["O", 0.4116, 0.0579, 0.3673], ["O", 0.7788, 0.1265, 0.1807], ["Zr", 0.841, 0.8112, 0.9994], ["Zr", 0.3254, 0.1298, 0.7172], ["Zr", 0.7713, 0.8014, 0.4212], ["Zr", 0.0908, 0.1612, 0.1274], ["O", 0.5327, 0.5461, 0.1489], ["La", 0.5836, 0.6915, 0.6923], ["O", 0.3919, 0.3488, 0.215], ["O", 0.9036, 0.8809, 0.3252], ["O", 0.6197, 0.8889, 0.7802], ["O", 0.3787, 0.9418, 0.6505], ["Zr", 0.4341, 0.2452, 0.0604], ["O", 0.688, 0.8637, 0.0742], ["Zr", 0.0863, 0.3574, 0.766], ["O", 0.654, 0.0889, 0.9959]]}, "run_times": ["r²SCAN and HSE06 on the channel's crystal in our DFT code (8 atoms): 118 s on 16 vCPUs (AMD EPYC).", "melt, quench and vibrations of the glass with PET-MAD, 6 runs (97 atoms): 1,274 to 2,112 s each on 4 vCPUs (AMD EPYC, Intel Xeon).", "r²SCAN relaxation of the glass in our DFT code, 6 runs (97 atoms): 145 to 419 s each on 16 vCPUs (AMD EPYC).", "levels of the glass in our DFT code, once with HSE06 and twice with dielectric-dependent PBE0, 6 runs (97 atoms): 240 to 477 s each on 16 vCPUs (AMD EPYC, Intel Xeon).", "melt and quench of the insulator on the channel with PET-MAD, 10 runs (234 atoms): 1,081 to 1,976 s each on 16 vCPUs (AMD EPYC).", "r²SCAN relaxation of the stack in our DFT code, 10 runs (234 atoms): 307 to 572 s each on 16 vCPUs (AMD EPYC, Intel Xeon)."]}